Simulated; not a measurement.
{"formula": "TlAg2UCl8", "space_group": "P-1", "property": "refractive index and optical absorption", "method": {"name": "r²SCAN+U by independent particles, moved to HSE06's gap, without excitons, local fields, phonons or spin–orbit coupling", "program": "dft", "known_error": "We have no test on magnets, and in our tests on 54 other crystals with direct gaps over 1.2 eV, it missed the refractive index measured below the gap by 3% on average."}, "notes": ["Spin–orbit coupling, which is left out, splits a partly filled f shell, and may change the gap and this spectrum markedly.", "The onsets share the error of HSE06's gap. We have no test on such magnets, and in our tests on four magnetic dioxides of actinides HSE06 missed the measured gap by 0.3 eV on average.", "Coordinates of k are in the reciprocal axes of the conventional cell.", "The remaining notes are on the crystal's structure and ground state.", "The ground state's moments on uranium are the spins alone, without the orbital moments that spin–orbit coupling brings. The real moments on uranium, and their order, may be quite different, or they may vanish.", "In our tests on UO₂, CeO₂ and CeF₃, the gap in r²SCAN+U was about 1 to 3 eV too narrow (against the measured gaps in Chen and Kaltsoyannis, J. Phys. Chem. C 126, 11426, 2022; Lukens et al., Chemical Science, 2023; and Itoh et al., Journal of Luminescence, 2009).", "With spin–orbit coupling a gap in r²SCAN+U is usually too narrow, so it needn't be nearer the real one than the gap without.", "r²SCAN+U can choose the wrong magnetic order, or give one to a crystal that really has none."], "caution": "Some of these results are doubtful; see the notes after them.", "values": {"refractive_index_at_long_wavelengths": 1.94, "electronic_permittivity": 3.78, "refractive_index_at_589_nm": 2.04, "refractive_index_at_589_nm_by_polarisation": {"at 6° from b": 1.94, "nearly perpendicular to the bc plane": 2.07, "nearly perpendicular to the ab plane": 2.12}, "birefringence_at_long_wavelengths": 0.167, "birefringence_at_589_nm": 0.184, "abbe_number": null, "onset_of_direct_absorption_at_1_per_μm_eV": 1.61, "onset_above_band_gap_eV": 0.02, "onset_of_direct_absorption_at_10_per_μm_eV": 4.11, "direct_absorption_at_589_nm_per_μm": 2.6, "efficiency_of_an_ideal_solar_cell_0.5_μm_thick_by_direct_absorption_percent": 29.3}, "structure": {"cell": {"a": 6.267, "b": 6.942, "c": 9.302, "alpha": 110.74, "beta": 92.59, "gamma": 98.28}, "sites": [["Tl", "1a", 0, 0, 0], ["Ag", "2i", 0.4719, 0.326, 0.8171], ["U", "1b", 0, 0, 0.5], ["Cl", "2i", 0.0972, 0.7474, 0.2439], ["Cl", "2i", 0.1524, 0.8021, 0.649], ["Cl", "2i", 0.3636, 0.2395, 0.5337], ["Cl", "2i", 0.4627, 0.2663, 0.065]], "relaxed_in": "r²SCAN+U (U = 1 eV on uranium)", "starting_structure": "a calculated one from the Alexandria database"}, "ground_state": {"method": "r²SCAN+U", "program": "dft", "energy_above_hull_meV_per_atom": 54, "magnetic_order": "ferromagnetic", "kind_of_order_is_decided_in_this_method": false}, "notes_on_the_results": {"notes": ["Every transition is moved up by 0.96 eV, which makes the least direct gap 1.61 eV, as in HSE06. That is also its band gap, to within 0.02 eV.", "The transition across r²SCAN+U's least direct gap, at the zone-boundary point k = (0.5, 0, 0), is weak: its Kane energy 2|p|²/m is 0.07 eV, as a mean over polarisations. That is summed over the 2 transitions within about 0.03 eV of the lowest. No transition at that point up to 3.0 eV higher has a mean Kane energy of 1 eV.", "Some polarisation reaches 1 per μm at 1.61 eV, and at 2.19 eV all of them do, a spread of 0.58 eV. The first polarisation lies at 53° from b and the last at 24° from b, 73° apart.", "Up to 9 eV, the mean ε₂, smoothed by 0.1 eV, has 5 peaks, of which the lowest in energy and the most prominent are 0.90 at 1.7 eV, 0.98 at 2.7 eV, 3.1 at 6.1 eV and 3.7 at 8.3 eV.", "Light of 589 nm lies above the direct gap, so the index there is the real part of a complex one, which we haven't tested and which can change fast with the wavelength. The mean index rises by 0.0472 from 656 to 486 nm, for an Abbe number of 22.3, which doesn't count, since the crystal absorbs at or near those wavelengths.", "Sunlight (AM1.5G) offers 25.7 mA/cm² above the band gap of 1.59 eV, of which a film 500 nm thick on a mirror, with no reflection at its front, absorbs 24.5. With only the radiative loss of a perfect absorber with that gap, a film's efficiency would be 29.3%. That is as uncertain as the absorption near the edge.", "The shift exceeds the gap that it corrects, so the strength of the absorption near the edge is uncertain. Where that absorption is strong, the index is uncertain too, even at long wavelengths. In a magnet one shift for all transitions is crude, and those within an ion's own shell, which colour many such crystals, are missing. With Tl and uranium, spin–orbit coupling could lower the edge by anything from almost nothing to about 1.2 eV, and no value from this spectrum is corrected for that. If p, d or f levels of Tl and uranium form a band edge, spin–orbit coupling mixes them, which can brighten a weak or forbidden transition, though not one that parity forbids, and can shrink the spread between polarisations. r²SCAN+U misplaces the f levels of uranium, so the transitions from or to them are unreliable.", "The remaining notes are on the crystal's structure and ground state.", "The magnetic order is undecided, since the lowest states are too close to rank with confidence."]}, "run_times": {"this_property": ["HSE06 single point with band energies, 2 runs (12 atoms, 24 k-points, bands at 5 k-points, spin-polarised): 6.0 to 8.4 min each on 16 vCPUs (Intel Xeon).", "PBEsol+U single point, 2 runs (12 atoms, 12 k-points, spin-polarised): 19 to 26 s each on 4 vCPUs (Intel Xeon).", "PBEsol+U search for the lowest filling of the orbitals (12 atoms, 12 k-points, spin-polarised, light settings): 3.2 min on 4 vCPUs (Intel Xeon).", "r²SCAN+U single point with independent-particle optics, 2 runs (12 atoms, 144 k-points, spin-polarised): 2.9 min (1 k-point for the optics, 32 empty bands) and 10 min (78 empty bands, k·p interpolation between the k-points) on 16 vCPUs.", "Together these used 7.6 vCPU-hours."]}}